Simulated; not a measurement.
{"formula": "ZrFe4Al8", "space_group": "I4/mmm", "property": "magnetic moments under pressure", "method": {"name": "r²SCAN, from cells of slightly less and more volume with the shape and atoms relaxed, at 0 K", "program": "dft", "known_error": "In our tests of r²SCAN on three strongly magnetic metals, the net moment's fall with pressure was within 12% of the measured one in two of them, but three times too small in YFe₂, and in 29 crystals whose d ln m/d ln V was 1 or more, another meta-GGA found no magnetic order in half, and typically differed by a factor of two in the rest."}, "notes": ["The remaining notes are on the crystal's structure and ground state.", "r²SCAN can give a metal moments that are too large, or that the real one lacks, and can choose the wrong order."], "values": {"log_moment_slope_with_log_volume": 1.64, "hydrostatic_bulk_modulus_GPa": 129}, "structure": {"cell": {"a": 8.604, "c": 4.952}, "sites": [["Zr", "2a", 0, 0, 0], ["Fe", "8f", 0.25, 0.25, 0.25], ["Al", "8i", 0.3381, 0, 0], ["Al", "8j", 0.2838, 0.5, 0]], "relaxed_in": "r²SCAN", "starting_structure": "a calculated one from the Materials Project"}, "ground_state": {"method": "r²SCAN", "program": "dft", "energy_above_hull_meV_per_atom": 0, "magnetic_order": "ferromagnetic"}, "notes_on_the_results": {"notes": ["With 2% less and more volume (steps of 0.02 in ln V), and the shape and atoms relaxed, in the same magnetic order, the pressure changes by +2.70 and −2.46 GPa, which is a bulk modulus of 129 GPa. Each 1% of volume changes a by 0.34% and c by 0.33%.", "The integral of the spin density's size, which is 0.72 μB per atom, changes by −3.22% when squeezed and by +3.33% when stretched, so d ln m/d ln V is 1.64. The net moment changes by −0.192 and +0.199 μB per formula unit."]}, "run_times": {"this_property": ["r²SCAN relaxation in a fixed cell, 5 runs (13 atoms, 500 k-points, spin-polarised): from 11 s (1 step) to 23 s (3 steps) on 16 vCPUs (AMD EPYC), summing to 89 s."]}}